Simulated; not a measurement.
{"formula": "Na2ZnO2", "space_group": "P2_1/c", "property": "Bader charges", "method": {"name": "r²SCAN, with Bader's analysis of the density", "program": "our DFT code", "known_error": "In our tests on over 100 crystals, our DFT code's and VASP's mean charges of an element differed by 0.01 e in the median, and by about 0.3 e at most, in perchlorates, where our DFT code's match a calculation with all the electrons."}, "notes": ["Sites are numbered by element in the order of the structure's list, and are given only where an element's atoms differ by 0.05 e or more.", "A Bader charge is not an oxidation state: in a salt it's usually smaller, and in an alloy it also counts how the atoms share the space.", "Our own script averages the atoms' charges, and gives any maximum of the density on a bond between two like atoms of a non-metal or metalloid to those atoms.", "The remaining notes are on the crystal's structure and ground state.", "The gap of an oxide of Zn, Cd, In or tetravalent Sn in r²SCAN is often half the real one."], "caution": "The crystal's structure or ground state is in some doubt; see the notes after the results.", "structure": {"cell": {"a": 7.701, "b": 5.951, "c": 5.67, "beta": 95.09}, "sites": [["Na", "4e", 0.0271, 0.2422, 0.0082], ["Na", "4e", 0.3256, 0.6472, 0.9333], ["Zn", "4e", 0.3647, 0.108, 0.8566], ["O", "4e", 0.1489, 0.5345, 0.2529], ["O", "4e", 0.4395, 0.1208, 0.2017]], "relaxed_in": "r²SCAN", "starting_structure": "a calculated one from the Materials Project"}, "values": {"mean_charges_e": {"Na": 0.85, "Zn": 1.17, "O": -1.43}, "charges_of_unlike_sites_e": {"O1": -1.48, "O2": -1.38}, "mean_basin_volumes_Å3": {"Na": 8.8, "Zn": 11.4, "O": 17.8}}, "ground_state": {"method": "r²SCAN", "program": "our DFT code", "energy_above_hull_meV_per_atom": 0, "magnetic_order": "none"}, "notes_on_the_results": {"notes": ["The remaining notes are on the crystal's structure and ground state.", "Learned potentials relaxed some other structures of this formula and put them higher, and DFT didn't calculate them, so one may still be lower."]}, "run_times": {"this_property": ["Our DFT code, r²SCAN single point with Bader charges (20 atoms, 160 k-points): 10 s on 16 vCPUs (AMD EPYC)."]}}